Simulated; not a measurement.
{"title": "HF splitting its H–F bond, from starts over GaF and As, on bare In₀.₅Ga₀.₅As(110) (after 1 HF)", "sort": "a cation's further halogenation", "process": "chemical etching, by neutral molecules or atoms in a vacuum, with no ions, light or solvent", "equation": "*GaF + HF(g) → *GaF–F + H (on 1 As)", "notation": "A star marks an atom that is bound to the rest of the solid, a dot a dangling bond, and (g) one molecule or atom in the gas. A cation is written with every halogen that touches it, shared ones included, and without its other anions, so that isn't its valence.", "surface": "bare In₀.₅Ga₀.₅As(110). The surface had already been through *Ga + *As + HF(g) → *Ga–F + *As–H. Each earlier step gave the lowest such product that a search found, whatever its barrier.", "molecules": ["HF, hydrogen fluoride"], "series": [{"series": "A molecule parts over two of the surface's atoms (the etchant: HF; the proton's relay: none; the earlier steps: 1 × HF on one cation; the atoms to which its halves are drawn: a cation and As)", "what_changes": "the surface and its site", "here": "bare In₀.₅Ga₀.₅As(110); Ga and As"}, {"series": "A molecule parts over two of the surface's atoms (the etchant: HF; the proton's relay: none; the surface: bare In₀.₅Ga₀.₅As(110); the atoms to which its halves are drawn: Ga and As; the earlier steps' gas: HF)", "what_changes": "the number of earlier steps on that atom", "here": "1"}, {"series": "A molecule parts over two of the surface's atoms (the etchant: HX; the proton's relay: none; the surface: bare In₀.₅Ga₀.₅As(110); the earlier steps: 1 × HX on one Ga; the atoms to which its halves are drawn: Ga and As)", "what_changes": "the halogen X", "here": "F"}], "method": {"slab": "The slab was cut from the bulk crystal, with 5 atomic layers and a bare, relaxed back. The lowest 2 are held. For this record DFT relaxed all but the 24 held atoms of the slab's 62 (Ga₁₅In₁₅As₃₀HF), in a periodic cell of 10.16 by 14.35 Å at 90° (1.46 nm²) that is 25 Å high. The cell's sides and the held atoms' places were set beforehand, with our DFT code, another plane-wave PAW code.", "dft": "Plane-wave PAW DFT in VASP 6.6.1, with a cutoff of 500 eV, a 2×2 mesh of k-points shifted from Γ by 0.5 and 0.5 of a step, Gaussian smearing of 0.01 eV and a dipole correction. Each gas is one molecule in a box, at the same cutoff. The PAW datasets are VASP's As_GW, As_d, F_GW_new, Ga_d, H_GW and In_d, whose projectors are applied in real space on slabs. Of an element's two, the one with the d shell as valence is for its atoms in the bonds that the search named, those that leave, those bound to N, O or F before the step, and a gas's. Structures were converged on r²SCAN+rVV10's own forces, to 0.045 eV/Å unless a doubt says otherwise, by our optimiser, in which a learned potential only chooses the next point. Each energy is then a single point from a fresh start, with its total moment held at a whole number. Where a closed shell on a slab had orbitals that polarise easily, or a narrow gap, a start with opposed moments was tried too, and a triplet if that won, if the gap was narrow or, in r²SCAN+rVV10, if one atom had filled and empty levels close together. A molecule with a small gap was tried at other total moments. Other methods began from r²SCAN+rVV10's moments, and on a slab kept an open shell's total. The lowest state is given, and that search can miss a lower one. The values in HSE06-D3(BJ), rev-vdW-DF2 and RPBE are such single points on r²SCAN+rVV10's structures, and not those methods' own minima or saddles. RPBE has no dispersion term, so can put a state that dispersion binds, as it does a large adsorbed molecule, far too high. Short launches in RPBE start each run, seed its spins, and print the charges of r²SCAN+rVV10's orbitals, which they then hold still. Their energies and forces, of which VASP can warn, aren't used. HSE06's exact exchange is on VASP's coarser grid (PRECFOCK = Fast), which by an estimate puts about 1% of such cases off by 0.02 to 0.05 eV, or over 10% of a small value.", "search": "Paths were searched with the potential PET-MAD (PET-MAD-S 1.6, learned from r²SCAN without spin), with D3(BJ) added. From 4 choices of reacting atoms it relaxed 96 poses with the bonds half made, tried to climb from 5 of them to saddles, and drove the bonds from 10 other starts, and found 14 paths, repeats included. The choices were of these sorts: over two bonded atoms; over two atoms that aren't bonded. 2 of the lowest paths were then tried in DFT. The record gives one that runs downhill from the gas if there is one, and otherwise the lowest, preferring those without side reactions. Each saddle has a negative curvature in DFT, and was followed down on both sides. A lower path, or another reaction altogether, may exist. Any barrier between the gas and the path's start wasn't searched for in DFT. Beside those counts, a second search from 25 new starts, with another learned potential, offered DFT two further paths. The path that is given came from it. DFT's first path ends with a whole molecule of HF, and has its top at -0.10 eV and its products at -0.85 eV, from the reactants apart in r²SCAN+rVV10. So DFT tried again with up to three other proposals that end in the named product, and the record gives the best of those.", "zero_point_terms": "They are harmonic, from the vibrations of 12 atoms at and around the reacting bonds, with all the others held. DFT's are from central differences of 0.03 Å, which soften the turning of an X–H, so that a free H₂'s or HF's reads up to about 200i cm⁻¹. "}, "known_errors": ["This sort of step hasn't been checked against measurements. Where 17 saddles from the same search were set against experiments, mostly for small molecules on silicon and metals, r²SCAN+rVV10's energy from the gas was off by 0.38 eV on average (70% of their mean size), and too low in 16. These checks, and any counts of repeated searches, are from calculations in our DFT code, another code. The quickest 26 of 28 steps that were searched afresh in both codes had the same sort of outcome, though in one a search found only a part of the path. Their r²SCAN+rVV10 barriers and other energies differed by a mean 0.018 eV (under 2%), and by at most 0.05 eV but for two reaction energies (0.13 and 0.28 eV), whose searches probably found different products. The other 2 weren't compared.", "In a random 44 steps with a whole barrier, a harder search from another seed moved that by a mean 0.04 eV (3%), and lowered no highest saddle by over 0.05 eV, but in two it found only a barrier 0.3 or 0.5 eV (5 or 48%) higher. Of eight with a partial or stray path, it lowered one by 1.05 eV (75% of those barriers' mean). Of 11 with no barrier, it gave a saddle in one. ", "Energies are electronic ones, extrapolated to no smearing, with no zero-point, thermal or entropy terms and no spin–orbit coupling. They hold for this slab and coverage, and the slab's size wasn't varied for this case.", "A surface that earlier steps prepared may not be in its lowest form. "], "doubts": ["The alloy is modelled as ordered, with alternate cube planes of In and Ga, so that the two alternate along the face's chains.", "Some of these results are doubtful; see the notes after them."], "reacting_bonds": {"mechanism_searched": "The molecule's F goes to Ga. Its H is drawn towards As, but may end elsewhere.", "site_and_mechanism": "over two atoms that aren't bonded", "bonds_to_form": ["Ga55–F63"], "bonds_to_break": ["F63–H64"], "pairs_that_the_search_drew_together": ["As60–H64"]}, "outcome": "One saddle was found on the path. ", "values": [{"quantity": "barrier", "definition": "The energy of the saddle less that of the adsorbed complex. The path itself starts 0.55 eV above the latter, and no barrier between those two was calculated.", "eV": {"r²SCAN+rVV10": 1.11, "HSE06-D3(BJ)": 1.19, "rev-vdW-DF2": 1.03, "RPBE": 1.06}, "agreement": "The slab's 3 methods with dispersion span 0.16 eV, or 14% of r²SCAN+rVV10's value.", "zero_point_term_to_add_eV": {"r²SCAN+rVV10": -0.14}}, {"quantity": "saddle's energy from the gas", "definition": "The energy of the saddle less that of the reactants apart. It's negative where the saddle lies below the gas's level.", "eV": {"r²SCAN+rVV10": 0.0, "HSE06-D3(BJ)": 0.2, "rev-vdW-DF2": 0.07, "RPBE": 0.47}, "agreement": "The slab's 3 methods with dispersion span 0.20 eV.", "zero_point_term_to_add_eV": {"r²SCAN+rVV10": -0.08}}, {"quantity": "reverse barrier", "definition": "The energy of the saddle less that of the path's end.", "eV": {"r²SCAN+rVV10": 0.3, "HSE06-D3(BJ)": 0.28, "rev-vdW-DF2": 0.26, "RPBE": 0.25}, "agreement": "The slab's 3 methods with dispersion span 0.04 eV, or 13% of r²SCAN+rVV10's value.", "zero_point_term_to_add_eV": {"r²SCAN+rVV10": -0.07}}, {"quantity": "adsorption energy", "definition": "The energy of the adsorbed complex less that of the reactants apart. It's negative where the gas binds, before it reacts. Only places near the reacting sites were searched.", "eV": {"r²SCAN+rVV10": -1.11, "HSE06-D3(BJ)": -0.99, "rev-vdW-DF2": -0.95, "RPBE": -0.59}, "agreement": "The slab's 3 methods with dispersion agree on the sign, and span 0.16 eV, or 14% of r²SCAN+rVV10's value. RPBE, without dispersion, has the same sign as r²SCAN+rVV10.", "zero_point_term_to_add_eV": {"r²SCAN+rVV10": 0.06}}, {"quantity": "reaction energy", "definition": "The energy of the path's end less that of the reactants apart. It's negative where the step releases energy. The product is the minimum in which this path ends, and may not be the lowest.", "eV": {"r²SCAN+rVV10": -0.3, "HSE06-D3(BJ)": -0.08, "rev-vdW-DF2": -0.19, "RPBE": 0.22}, "agreement": "The slab's 3 methods with dispersion agree on the sign, and span 0.22 eV, or 73% of r²SCAN+rVV10's value. RPBE, without dispersion, has the opposite sign to r²SCAN+rVV10.", "zero_point_term_to_add_eV": {"r²SCAN+rVV10": -0.01}}], "rate_constants": {"about": "log₁₀ of rates in s⁻¹ over one saddle at one site, by harmonic transition-state theory. Each takes its method's energies, and r²SCAN+rVV10's quantum vibrations of the atoms that the zero-point terms cover, with those under 50 cm⁻¹ raised to that. The spread is that of the methods with dispersion. It isn't the whole error, since tunnelling, other paths, anharmonic motion and the other atoms' entropy are left out. None is given where a barrier is too low for the theory, or from a molecule that the method binds by under 3kT. They haven't been checked against measurements, and aren't rates of growth or etching.", "tables": [{"of": "From the gas over the saddle. It's for a free site and an ideal gas at 1 Torr, and holds while adsorbed molecules mostly desorb again. None is given where they would mostly fill the site.", "rates": [{"celsius": 250, "log10_per_second": {"r²SCAN+rVV10": 3.7, "HSE06-D3(BJ)": 1.7, "rev-vdW-DF2": 2.9, "RPBE": -0.9}, "spread_in_decades": 2.0}, {"celsius": 600, "log10_per_second": {"r²SCAN+rVV10": 3.4, "HSE06-D3(BJ)": 2.2, "rev-vdW-DF2": 3.0, "RPBE": 0.7}, "spread_in_decades": 1.2}]}, {"of": "From the adsorbed complex over the saddle. The molecule can desorb instead, so this doesn't rank gases by how readily they react.", "rates": [{"celsius": 25, "log10_per_second": {"r²SCAN+rVV10": -3.5, "HSE06-D3(BJ)": -4.8, "rev-vdW-DF2": -2.1, "RPBE": -2.7}, "spread_in_decades": 2.7}, {"celsius": 250, "log10_per_second": {"r²SCAN+rVV10": 3.8, "HSE06-D3(BJ)": 3.1, "rev-vdW-DF2": 4.6, "RPBE": 4.3}, "spread_in_decades": 1.5}, {"celsius": 600, "log10_per_second": {"r²SCAN+rVV10": 7.8, "HSE06-D3(BJ)": 7.3, "rev-vdW-DF2": 8.2, "RPBE": 8.0}, "spread_in_decades": 0.9}]}, {"of": "Backwards from the path's end over the saddle.", "rates": [{"celsius": 25, "log10_per_second": {"r²SCAN+rVV10": 8.3, "HSE06-D3(BJ)": 8.6, "rev-vdW-DF2": 8.9, "RPBE": 9.2}, "spread_in_decades": 0.6}, {"celsius": 250, "log10_per_second": {"r²SCAN+rVV10": 10.0, "HSE06-D3(BJ)": 10.2, "rev-vdW-DF2": 10.3, "RPBE": 10.5}, "spread_in_decades": 0.3}, {"celsius": 600, "log10_per_second": {"r²SCAN+rVV10": 10.9, "HSE06-D3(BJ)": 11.0, "rev-vdW-DF2": 11.1, "RPBE": 11.2}, "spread_in_decades": 0.2}]}]}, "notes": ["A separate search over sites and conformers found no product of this equation alone that lies more than 0.05 eV below this path's."], "states": {"about": "All of these are r²SCAN+rVV10's, unless a key names another method. An atom's number is its place in the cell, and a bonded neighbour is any atom within about 1.3 times the sum of the covalent radii, which at a saddle can be a mere contact. Energies count from the surface before the step, with any arriving gas far away. An imaginary wavenumber is from DFT's curvature along a direction that the optimiser's model gave, so its size is roughly a lower limit. Stiff vibrations are the harmonic ones above 1300 cm⁻¹, of the atoms around the reacting bonds alone. A slab's gap and edges are those of the whole thin slab at its k-points, surface states and underside included, so they aren't the material's own. Those points omit Γ, so they can overstate even the slab's gap, and serve only to compare states. Where a molecule has no bound empty level, its LUMO is a state of its box. The dipole is the whole cell's, and is positive where its positive end is on top. Bader's charges are from VASP's smooth valence density, in basins that critic2 found, and in tests lay up to 0.23 e from those of our DFT code (about 6% of Si's, and 10% of H's). ", "in_order": [{"state": "the surface before the step", "is": "a minimum", "stiff_vibrations_per_cm": [2215], "bonded_neighbours_Å": {"Ga55": "F61 1.79, As58 2.44, As46 2.46, As49 2.56", "As60": "Ga57 2.43, In52 2.56, In41 2.68"}, "bader_charges_e": {"Ga55": 1.08, "As60": -0.56}, "gap_eV": {"r²SCAN+rVV10": 1.65, "HSE06-D3(BJ)": 2.01}, "band_edges_from_the_vacuum_eV": {"r²SCAN+rVV10": {"highest_filled": -5.59, "lowest_empty": -3.93}, "HSE06-D3(BJ)": {"highest_filled": -5.75, "lowest_empty": -3.73}}, "dipole_e_Å": -0.16}, {"state": "the arriving gas", "is": "a molecule of HF", "lengths_Å": {"F63–H64": 0.92}, "stiff_vibrations_per_cm": [4055], "bonded_neighbours_Å": {"F63": "H64 0.92", "H64": "F63 0.92"}, "bader_charges_e": {"F63": -0.77, "H64": 0.77}, "homo_lumo_gap_eV": {"r²SCAN+rVV10": 9.72, "HSE06-D3(BJ)": 10.73}}, {"state": "the adsorbed complex", "is": "a minimum off the path, the lowest that was found with the gas whole, which may lie at another site", "energy_eV": -1.11, "lengths_Å": {"F63–H64": 1.03, "F63–In52": 2.3, "H64–F61": 1.33}, "stiff_vibrations_per_cm": [2147, 2210], "bonded_neighbours_Å": {"In52": "F63 2.30, As37 2.59, As60 2.60, As49 2.64", "F61": "Ga55 1.91", "F63": "H64 1.03, In52 2.30", "H64": "F63 1.03"}, "bader_charges_e": {"In52": 0.94, "F61": -0.77, "F63": -0.8, "H64": 0.76, "sum over the atoms from the gas": -0.04}, "gap_eV": {"r²SCAN+rVV10": 1.66, "HSE06-D3(BJ)": 2.03}, "dipole_e_Å": -0.09, "other_bonds_since_the_reactants": "In52–F63 formed"}, {"state": "the path's start", "is": "a minimum", "energy_eV": -0.56, "lengths_Å": {"Ga55–F63": 4.16, "F63–H64": 0.95, "As60–H64": 2.42}, "other_bonds_since_the_reactants": "In53–F63 formed"}, {"state": "the saddle", "is": "a saddle", "energy_eV": 0.0, "lengths_Å": {"Ga55–F63": 1.96, "F63–H64": 1.24, "As60–H64": 1.71}, "angles_deg": {"H64–F63–Ga55": 125}, "imaginary_wavenumber_per_cm": 492, "stiff_vibrations_per_cm": [2117], "bonded_neighbours_Å": {"Ga55": "F61 1.79, F63 1.96, As58 2.42, As46 2.47", "As60": "H64 1.71, Ga57 2.42, In52 2.60, In41 2.69", "F63": "H64 1.24, Ga55 1.96", "H64": "F63 1.24, As60 1.71"}, "bader_charges_e": {"Ga55": 1.28, "As60": -0.68, "F63": -0.75, "H64": 0.36, "sum over the atoms from the gas": -0.39}, "gap_eV": {"r²SCAN+rVV10": 1.67, "HSE06-D3(BJ)": 2.02}, "dipole_e_Å": -0.19, "other_bonds_since_the_reactants": "As49–Ga55 parted"}, {"state": "the path's end", "is": "a minimum", "energy_eV": -0.3, "lengths_Å": {"Ga55–F63": 1.88, "F63–H64": 2.37, "As60–H64": 1.5}, "stiff_vibrations_per_cm": [2134, 2231], "bonded_neighbours_Å": {"Ga55": "F61 1.78, F63 1.88, As58 2.41, As46 2.50", "As60": "H64 1.50, Ga57 2.44, In52 2.63, In41 2.71", "F63": "Ga55 1.88", "H64": "As60 1.50"}, "bader_charges_e": {"Ga55": 1.34, "As60": -0.34, "F63": -0.8, "H64": -0.14, "sum over the atoms from the gas": -0.94}, "gap_eV": {"r²SCAN+rVV10": 1.64, "HSE06-D3(BJ)": 2.02}, "dipole_e_Å": -0.17, "other_bonds_since_the_reactants": "As49–Ga55 parted"}]}, "structures": {"about": "Positions in Å of the reacting groups and the atoms that hold them, with the vacuum along +z. The minima and saddles are r²SCAN+rVV10's. The slab is periodic in its plane, so two bonded atoms may be printed a cell apart.", "the path's start": "In41 3.46 1.06 12.62; As46 6.07 1.04 12.62; As49 9.28 2.35 14.44; In52 0.41 0.08 14.27; In53 3.64 4.95 14.39; Ga55 6.73 2.41 14.56; Ga57 3.85 -2.20 14.18; As58 6.14 4.72 15.03; As60 2.86 -0.11 14.98; F61 6.29 1.37 15.96; F63 2.86 3.05 15.98; H64 3.11 2.14 15.82", "the saddle": "In41 3.42 1.02 12.51; As46 6.02 1.03 12.63; As49 9.70 2.73 14.86; In52 0.25 0.34 14.29; In53 3.67 5.06 14.31; Ga55 6.13 2.30 14.74; Ga57 3.89 -2.34 14.12; As58 6.12 4.70 15.06; As60 2.72 -0.31 14.74; F61 7.14 1.25 15.78; F63 4.42 1.92 15.61; H64 3.72 0.92 15.41", "the path's end": "In41 3.51 1.12 12.63; As46 6.11 1.06 12.69; As49 9.57 2.69 14.81; In52 0.10 0.30 14.29; In53 3.71 5.02 14.36; Ga55 5.99 2.42 14.79; Ga57 3.90 -2.51 14.11; As58 6.19 4.81 15.06; As60 2.58 -0.51 14.59; F61 6.71 1.33 16.01; F63 4.14 2.30 15.07; H64 3.25 0.21 15.74"}, "notes_on_the_results": {"doubts": ["The path's start lies 0.55 eV above the adsorbed complex. No path up to it was converged, so a higher saddle may lie there."]}, "run_times": ["search for the lowest product with the learned potential PET-MAD and D3(BJ), 2 runs (62 to 64 atoms): 90 to 197 s each on 16 vCPUs (AMD EPYC, Intel Xeon).", "r²SCAN+rVV10 relaxation in VASP, with the learned potential PET-MAD choosing the steps, 12 runs (60 to 64 atoms): 584 to 2,110 s each on 32 vCPUs (AMD EPYC).", "r²SCAN+rVV10 single point in VASP, after a rough start in RPBE, 18 runs (60 to 64 atoms): 881 to 4,873 s each on 32 vCPUs (AMD EPYC, Intel Xeon).", "r²SCAN+rVV10 relaxation of a molecule in VASP, with the learned potential PET-MAD choosing the steps (2 atoms): 112 s on 8 vCPUs (AMD EPYC).", "r²SCAN+rVV10 single point of a molecule in VASP, after a rough start in RPBE (2 atoms): 94 s on 8 vCPUs (AMD EPYC).", "relaxations with the learned potential PET-MAD and D3(BJ) (62 atoms): 67 s on 8 vCPUs (Intel Xeon).", "search for the step's paths with the learned potential PET-MAD and D3(BJ) (64 atoms): 351 s on 16 vCPUs (AMD EPYC).", "starts for a second search with the learned potential PET-MAD and D3(BJ) (64 atoms): 157 s on 8 vCPUs (AMD EPYC).", "searches for saddles and their ends with a learned potential, and not DFT (64 atoms): 34 s on one shared H100.", "single points on a second search's paths with the learned potential PET-MAD and D3(BJ) (64 atoms): 33 s on 4 vCPUs (AMD EPYC).", "r²SCAN+rVV10 search for saddles and their ends in VASP, with the learned potential PET-MAD choosing the steps, 2 runs (64 atoms): 8,955 to 21,376 s each on 32 vCPUs (AMD EPYC).", "rev-vdW-DF2 single point in VASP, after a rough start in RPBE, 8 runs (62 to 64 atoms): 768 to 1,479 s each on 32 vCPUs (AMD EPYC, Intel Xeon).", "RPBE single point in VASP, after a rough start in RPBE, 8 runs (62 to 64 atoms): 449 to 1,188 s each on 32 vCPUs (AMD EPYC, Intel Xeon).", "HSE06-D3(BJ) single point in VASP, after a rough start in RPBE, 8 runs (62 to 64 atoms): 9,105 to 20,826 s each on 32 vCPUs (AMD EPYC, Intel Xeon).", "rev-vdW-DF2 single point of a molecule in VASP, after a rough start in RPBE (2 atoms): 34 s on 8 vCPUs (AMD EPYC).", "RPBE single point of a molecule in VASP, after a rough start in RPBE (2 atoms): 20 s on 8 vCPUs (AMD EPYC).", "HSE06-D3(BJ) single point of a molecule in VASP, after a rough start in RPBE (2 atoms): 30 s on 8 vCPUs (AMD EPYC).", "r²SCAN+rVV10 force constants by finite differences in VASP, 8 runs (62 to 64 atoms): 11,201 to 25,660 s each on 32 vCPUs (AMD EPYC, Intel Xeon).", "r²SCAN+rVV10 force constants by finite differences in VASP (2 atoms): 263 s on 8 vCPUs (AMD EPYC)."]}